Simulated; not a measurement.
{"material": "amorphous Si₆₇C₃₃ at 2.376 g/cm³", "family": "covalent amorphous films", "design": {"base": "Si", "second": "C", "second_percent": 33, "third": null, "third_percent": 0, "fourth": null, "fourth_percent": 0, "packing": 96}, "nominal_atomic_percent": {"C": 33.0, "Si": 67.0}, "method": "One cell of this glass, which learned potentials quenched from the melt and DFT then relaxed. One cell's values scatter about the glass's. Springs hindered gas molecules from forming while it was hot, and where there is Si they also hinder any O from bonding to C or H. The density is an input. So fast a quench leaves far more dangling bonds than a real film has, and the composition may really crystallise or unmix. VASP then calculated the cells in r²SCAN+rVV10 at one k-point, without spin. A cell counts as relaxed if no force is over 0.15 eV/Å. A learned potential proposes how the ions follow a strain or a field, and directions in which it slides are pinned. That can leave one cell's modulus a fifth too high. The moduli are Voigt's averages, an upper bound. Neighbours are counted within 0.4 Å of the sum of their covalent radii but not across four-membered rings, and their means are over the atoms other than hydrogen. The mean bond length averages each kind of bond's median, and leaves out bonds to hydrogen. The formation energy is from the elements' crystals and molecules, whose runs had their own cutoff and k-meshes, with no correction. The electrons' responses are plain r²SCAN's. The spectrum is of independent electrons on a finer mesh, with the empty bands raised by HSE06's shift. The index is at 633 nm, from ε∞ in a finite field, with that spectrum's dispersion. A defect's absorption can pull a cell's index below √ε∞.", "check_against_measurements": {"summary": "Against measurements on deposited films, at their measured densities, this method's mean error, and its root-mean-square error in a change, were: Young's modulus 15% high and 31% (9 cases, and 4 with no value); index 31% high and 76% (10 cases, and 7 with no value); dielectric constant κ 4% low and 23% (13 cases, and 1 with no value). Over amorphous materials of all sorts, they were 1% high and 2% for 50 bond lengths, and 1% high and 13% for 53 coordination numbers. The index did no better than predicting no change. No formation energy or thermal conductivity was compared.", "properties": {"Young's modulus": {"bar": "missed, with an error in a change of 31%, against a bar of 22% and 143% for predicting no change", "least_change_taken_as_resolved": "37%"}, "dielectric constant κ": {"bar": "missed, with an error in a change of 23%, against a bar of 15% and 40% for predicting no change", "least_change_taken_as_resolved": "27%"}, "mean bond length": {"bar": "missed, with an error in a change of 2.7% among films, against a bar of 2% and 22% for predicting no change", "least_change_taken_as_resolved": "4%"}, "mean coordination number": {"bar": "missed, with an error in a change of 13% (15% among films), against a bar of 10% and 69% for predicting no change", "least_change_taken_as_resolved": "17%"}}, "failed": {"refractive index": "an error in a change of 76%, against a bar of 3.5% and 18% for predicting no change"}}, "doubts": ["Its gap in r²SCAN is under 0.25 eV on the spectrum's finer mesh, and defect levels often inflate such a cell's ε∞, which here is 12.2."], "atoms_in_the_cell": {"C": 33, "Si": 67}, "density_g_per_cm3": 2.376, "youngs_modulus_gpa": 166.69, "mean_coordination": 3.9, "mean_bond_length_angstrom": 2.097, "formation_energy_ev_per_atom": 0.264, "pressure_gpa": -7.736, "static_dielectric_constant": 16.864, "refractive_index": 3.54, "bulk_modulus_gpa": 80.164, "shear_modulus_gpa": 72.258, "electronic_dielectric_constant": 12.219, "hse06_gap_between_levels_at_gamma_ev": 0.63, "failures": [], "structure_from_the_learned_potential": {"cubic_cell_side_angstrom": 11.677, "positions_angstrom": {"C": [[1.942, 8.644, 7.389], [8.608, 2.948, 6.841], [9.977, 11.115, 5.106], [1.521, 4.744, 1.581], [10.169, 0.741, 8.091], [10.744, 9.466, 2.388], [9.317, 8.046, 4.741], [4.737, 8.436, 7.244], [9.994, 8.547, 11.321], [3.321, 10.178, 5.074], [7.342, 9.915, 6.158], [2.632, 1.77, 4.834], [9.225, 6.134, 7.235], [6.193, 7.367, 4.437], [0.493, 9.061, 4.698], [10.522, 9.217, 7.441], [4.4, 3.715, 3.056], [0.946, 0.102, 3.531], [8.569, 3.247, 11.448], [1.059, 1.857, 8.756], [8.015, 8.016, 1.889], [0.931, 11.355, 6.527], [3.296, 11.1, 8.403], [8.937, 10.944, 0.589], [10.339, 4.047, 9.254], [5.503, 6.292, 1.416], [0.057, 6.807, 9.329], [1.18, 7.829, 0.538], [10.526, 5.591, 0.297], [7.821, 6.456, 10.742], [2.905, 7.291, 3.371], [11.121, 2.182, 5.321], [11.556, 6.558, 3.067]], "Si": [[0.269, 4.309, 0.13], [7.189, 6.898, 0.826], [10.978, 2.077, 9.299], [3.413, 9.748, 6.996], [1.987, 10.805, 2.279], [7.293, 6.302, 7.249], [6.248, 6.457, 9.624], [1.435, 0.077, 8.308], [0.355, 5.586, 4.723], [1.636, 3.346, 7.886], [3.482, 2.648, 6.336], [11.6, 3.733, 6.257], [7.466, 11.416, 11.179], [0.457, 9.601, 1.045], [1.748, 7.555, 8.896], [2.22, 9.032, 3.94], [9.254, 9.558, 5.981], [9.264, 9.186, 1.273], [3.866, 10.095, 10.074], [8.753, 8.019, 10.043], [2.099, 11.652, 5.078], [1.5, 6.648, 2.072], [5.418, 8.621, 9.036], [3.195, 7.191, 7.053], [11.293, 7.2, 11.241], [9.188, 2.606, 5.118], [5.568, 4.277, 1.674], [2.724, 8.018, 11.002], [0.809, 1.923, 4.015], [6.308, 8.241, 6.232], [10.85, 10.757, 8.774], [7.644, 1.971, 10.242], [10.304, 5.385, 2.216], [0.391, 4.881, 9.43], [4.513, 6.188, 11.349], [0.525, 9.44, 6.518], [4.413, 4.425, 4.821], [8.731, 0.466, 4.075], [9.211, 4.862, 10.779], [8.596, 4.618, 3.839], [4.775, 10.133, 3.71], [4.272, 3.789, 11.377], [4.146, 0.017, 2.059], [7.72, 8.267, 3.666], [10.193, 7.465, 8.291], [5.07, 11.629, 11.537], [9.148, 0.844, 1.678], [10.314, 2.333, 0.021], [10.954, 0.591, 6.321], [3.62, 1.993, 3.195], [9.647, 6.304, 5.411], [10.907, 8.139, 3.7], [2.722, 6.161, 4.935], [9.67, 4.277, 7.52], [7.03, 10.452, 4.348], [6.941, 11.276, 7.495], [2.977, 3.59, 1.628], [0.388, 3.926, 2.891], [4.83, 7.596, 3.042], [11.272, 10.567, 3.856], [6.562, 5.556, 5.037], [5.217, 1.927, 10.16], [4.602, 0.834, 7.994], [10.496, 10.37, 11.099], [8.414, 1.482, 7.934], [7.368, 9.892, 9.386], [7.786, 3.038, 1.496]]}}, "structure_relaxed_by_dft": {"cubic_cell_side_angstrom": 11.677, "positions_angstrom": {"C": [[1.93, 8.639, 7.38], [8.566, 2.948, 6.849], [9.975, 11.126, 5.105], [1.496, 4.742, 1.601], [10.177, 0.739, 8.096], [10.75, 9.48, 2.377], [9.33, 8.044, 4.736], [4.738, 8.435, 7.244], [10.0, 8.547, 11.307], [3.327, 10.188, 5.072], [7.348, 9.929, 6.161], [2.623, 1.795, 4.814], [9.23, 6.12, 7.231], [6.2, 7.377, 4.44], [0.494, 9.08, 4.692], [10.526, 9.226, 7.444], [4.414, 3.726, 3.054], [0.941, 0.121, 3.512], [8.555, 3.226, 11.432], [1.06, 1.868, 8.764], [8.03, 8.009, 1.885], [0.943, 11.37, 6.517], [3.286, 11.088, 8.422], [8.946, 10.949, 0.575], [10.316, 4.044, 9.272], [5.504, 6.309, 1.427], [0.062, 6.792, 9.317], [1.178, 7.829, 0.534], [10.51, 5.58, 0.303], [7.836, 6.445, 10.729], [2.903, 7.299, 3.371], [11.102, 2.195, 5.33], [11.556, 6.574, 3.065]], "Si": [[0.274, 4.319, 0.121], [7.207, 6.89, 0.822], [10.966, 2.067, 9.309], [3.407, 9.747, 6.999], [1.99, 10.802, 2.272], [7.292, 6.312, 7.248], [6.256, 6.426, 9.605], [1.435, 0.071, 8.304], [0.378, 5.615, 4.752], [1.688, 3.354, 7.92], [3.49, 2.655, 6.331], [11.635, 3.727, 6.271], [7.452, 11.393, 11.172], [0.466, 9.611, 1.034], [1.765, 7.538, 8.883], [2.221, 9.051, 3.933], [9.265, 9.567, 5.98], [9.275, 9.185, 1.262], [3.858, 10.055, 10.091], [8.756, 8.024, 10.034], [2.102, 11.666, 5.069], [1.499, 6.66, 2.067], [5.412, 8.588, 9.046], [3.193, 7.196, 7.047], [11.291, 7.191, 11.238], [9.16, 2.61, 5.132], [5.586, 4.32, 1.721], [2.725, 7.995, 11.0], [0.794, 1.934, 4.027], [6.313, 8.265, 6.238], [10.854, 10.754, 8.77], [7.637, 1.933, 10.222], [10.291, 5.409, 2.215], [0.366, 4.875, 9.419], [4.505, 6.149, 11.344], [0.527, 9.451, 6.51], [4.407, 4.423, 4.837], [8.729, 0.484, 4.073], [9.188, 4.864, 10.777], [8.603, 4.651, 3.905], [4.797, 10.149, 3.708], [4.316, 3.772, 11.421], [4.143, 0.007, 2.058], [7.726, 8.272, 3.668], [10.2, 7.465, 8.285], [5.067, 11.611, 11.549], [9.15, 0.835, 1.683], [10.324, 2.311, 0.013], [10.964, 0.595, 6.314], [3.591, 2.005, 3.152], [9.683, 6.31, 5.414], [10.914, 8.162, 3.691], [2.737, 6.165, 4.94], [9.676, 4.26, 7.518], [7.044, 10.464, 4.342], [6.945, 11.263, 7.521], [2.964, 3.606, 1.642], [0.34, 3.963, 2.939], [4.84, 7.608, 3.032], [11.272, 10.583, 3.852], [6.538, 5.565, 5.044], [5.215, 1.911, 10.155], [4.616, 0.794, 7.997], [10.504, 10.366, 11.08], [8.414, 1.464, 7.925], [7.342, 9.869, 9.399], [7.702, 2.944, 1.411]]}}, "run_times": ["melt and quenches on learned NEPs in LAMMPS, and an anneal on PET-MAD-S 1.6, 6 runs (100 atoms): 2,255 to 2,467 s each on 4 vCPUs (Intel Xeon).", "r²SCAN+rVV10 relaxation in VASP, 6 runs (100 atoms): 475 to 924 s each on 16 vCPUs (AMD EPYC, Intel Xeon).", "r²SCAN response to a field in VASP, with no result: 48 s on 16 vCPUs (Intel Xeon).", "r²SCAN+rVV10 elastic constants in VASP, 6 runs (100 atoms): 916 to 1,349 s each on 16 vCPUs (AMD EPYC, Intel Xeon).", "HSE06 levels in VASP, 4 runs (100 atoms): 89 to 227 s each on 16 vCPUs (AMD EPYC, Intel Xeon).", "r²SCAN optical spectrum in VASP, 4 runs (100 atoms): 288 to 1,247 s each on 16 vCPUs (AMD EPYC, Intel Xeon).", "r²SCAN response to a field in VASP, 3 runs (100 atoms): 2,238 to 2,607 s each on 16 vCPUs (AMD EPYC, Intel Xeon).", "r²SCAN+rVV10 force constants in VASP, 3 runs (100 atoms): 478 to 778 s each on 16 vCPUs (AMD EPYC)."]}